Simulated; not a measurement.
{"formula": "NbV2Al4", "space_group": "I4/mmm", "property": "plasma frequency and Fermi velocity", "method": {"name": "r²SCAN", "program": "The DFT code and BoltzTraP2 26.3.1", "known_error": "In our tests on 28 metals, its plasma frequencies missed the measured ones by 13% in the median and were mostly too high, most of all in the magnets Fe and FeSn, at 1.7 and 2.6 times the measured."}, "notes": ["BoltzTraP2 interpolated the bands from 100 irreducible k-points. The sums over the Fermi surface are at 300 K, without spin–orbit coupling. The plasma frequency is Drude's, unscreened. All electrons are taken to have one mean free path λ, which isn't calculated. Correlations that make electrons heavier are left out.", "These are the figures of the magnetic order that is given, and can change much with that order.", "The remaining notes are on the crystal's structure and ground state.", "r²SCAN can give a metal moments that are too large, or that the real one lacks, and can choose the wrong order."], "structure": {"cell": {"a": 6.477, "c": 5.116}, "sites": [["Nb", "2a", 0, 0, 0], ["V", "4d", 0, 0.5, 0.25], ["Al", "8h", 0.3009, 0.3009, 0]], "relaxed_in": "r²SCAN", "starting_structure": "a calculated one from the Alexandria database"}, "values": {"plasma_frequency_eV": 2.15, "rms_fermi_velocity_1e5_m_per_s": 2.16, "resistivity_times_mean_free_path_1e-16_ohm_m2": 26.9, "lowest_plasma_frequency_eV": 1.99, "highest_plasma_frequency_eV": 2.22, "resistivity_times_mean_free_path_along_best_axis_1e-16_ohm_m2": 25.6, "resistivity_times_mean_free_path_along_worst_axis_1e-16_ohm_m2": 29.8}, "ground_state": {"method": "r²SCAN", "program": "dft", "energy_above_hull_meV_per_atom": 34, "magnetic_order": "antiferromagnetic"}, "notes_on_the_results": {"notes": ["The plasma frequency is 2.22 eV in the ab plane and 1.99 along c, with a root mean square of 2.15. On their own k-mesh, these sums have 0.58 states per eV and atom at the Fermi level.", "The resistivity times λ is 25.6 × 10⁻¹⁶ Ω m² in the ab plane and 29.8 along c, with a harmonic mean of 26.9."]}, "run_times": {"this_property": ["r²SCAN single point with band energies, 3 runs (14 atoms, 432 k-points, spin-polarised): from 20 s (bands at 48 k-points) to 32 s (bands at 320 k-points) on 16 vCPUs (AMD EPYC), summing to 74 s.", "BoltzTraP2, band interpolation and Boltzmann transport, 2 runs (14 atoms, 10 bands): 4 s (48 irreducible k-points) and 4 s (100 irreducible k-points) on 4 vCPUs (AMD EPYC).", "Together these used 20 vCPU-minutes."]}}